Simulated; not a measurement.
{"material": "amorphous Si₀.₆Zr₀.₄O₁.₇₁N₀.₁₉ on GaN", "family": "amorphous insulators on GaN and silicon carbide", "design": {"channel": "GaN", "host": "Si", "guest": "Zr", "share": 0.4, "nitrogen": 0.1}, "what": "one periodic stack of amorphous Si₀.₆Zr₀.₄O₁.₇₁N₀.₁₉ and GaN(0001), with two interfaces", "formula": "Ga120Zr16H18N128O77Si24", "method": "Quenched from the melt with the learned potential PET-MAD, and partly relaxed in r²SCAN with the channel's inner planes held. The barriers use this stack's line-up, HSE06 edges for the channel, and dielectric-dependent PBE0 edges for the vibrating glass. The channel is two mirrored halves, whose backs are capped with hydrogen and face each other across a gap.", "check_against_measurements": {"summary": "Barriers for holes were compared with 18 photoemission values from three groups, mostly of simple oxides on GaN. A change of insulator within one group's values was 0.63 eV off, against 1.03 eV for predicting no change, but among the metal oxides alone it was hardly better than predicting no change. Barriers for electrons failed the same check (1.6 eV off, no better than no change), and oxynitrides, the interface's own dipole and the other properties are unchecked.", "properties": {"barrier for holes": {"bar": "missed, with an error in a change of 0.63 eV, where 0.5 was allowed and predicting no change gives 1.03", "least_change_taken_as_resolved": "0.65 eV"}}, "failed": {"barrier for electrons": "an error in a change of 1.63 eV, against a bar of 0.50 and 1.60 for predicting no change"}}, "known_limit": "Against 12 measured cases on GaN and SiC, ten of this method's conduction edges were within about 0.8 eV, as often high as low. MgO's was about 3 eV too low, and that of an oxide of Al and Ti 1.5 eV too high. So a change in the barrier for electrons between insulators was no better than predicting none.", "caveats": ["By our own rule, a cell is partly crystallised if its cations' strongest Bragg peak is over half a perfect crystal's. Glassy ones have 0.15 to 0.4 of it, and some lie between.", "The hybrid's gaps of these glasses can miss those of real films by about 2 eV either way. Silica's is 9.9 eV against a measured 8.9 (Afanas'ev and Stesmans, 2000), and MgO's barriers on GaN are 2.3 eV for holes and 0.1 for electrons, against a measured 1.2 and 2.8 (Supardan and colleagues, 2019)."], "against_photoemission": "This very pair wasn't compared. In the check's SiO₂ on GaN, the barrier for holes is within 0.1 eV of the median of 2 series of measurements (whose values span 1.2 eV). Nitrogen moves the valence edge, and this design may miss by another amount.", "quench_ps": 13.8, "partly_crystallised": false, "strongest_bragg_peak_of_the_cations": 0.29, "barriers_ev": {"electrons": 2.454, "holes": 1.025}, "r2scan_gap_at_one_k_point_ev": 1.745, "largest_force_left_ev_angstrom": 0.069, "structure_from_learned_potential": {"lattice_angstrom": [[9.567, 5.524, 0.0], [-9.567, 5.524, 0.0], [0.0, 0.0, 45.925]], "sites_fractional": [["Ga", 0.999, 0.5241, 0.6114], ["Ga", 0.1784, 0.8414, 0.6067], ["Ga", 0.9944, 0.9829, 0.6126], ["Ga", 0.1662, 0.3311, 0.6112], ["Ga", 0.3306, 0.6639, 0.6095], ["Ga", 0.329, 0.1621, 0.6106], ["Ga", 0.4966, 0.4941, 0.6115], ["Ga", 0.6639, 0.8324, 0.6134], ["Ga", 0.506, 0.0022, 0.6127], ["Ga", 0.6658, 0.3417, 0.6103], ["Ga", 0.8482, 0.6727, 0.6123], ["Ga", 0.8357, 0.1709, 0.6048], ["N", 0.1697, 0.6693, 0.5952], ["N", 0.3475, 0.0082, 0.596], ["N", 0.1565, 0.1578, 0.5974], ["N", 0.3345, 0.4981, 0.597], ["N", 0.5001, 0.8325, 0.5977], ["N", 0.4951, 0.3311, 0.5963], ["N", 0.6688, 0.6647, 0.6003], ["N", 0.8331, 0.0001, 0.5982], ["N", 0.6689, 0.1726, 0.5977], ["N", 0.8302, 0.5006, 0.5949], ["N", 0.0065, 0.833, 0.5936], ["N", 0.0021, 0.3452, 0.6002], ["Ga", 0.1667, 0.6667, 0.5534], ["Ga", 0.3358, 0.0018, 0.554], ["Ga", 0.1648, 0.1642, 0.555], ["Ga", 0.3343, 0.4998, 0.5544], ["Ga", 0.5003, 0.8336, 0.5549], ["Ga", 0.4991, 0.3332, 0.5543], ["Ga", 0.6675, 0.6659, 0.5559], ["Ga", 0.8339, 0.9981, 0.5545], ["Ga", 0.6649, 0.1674, 0.5542], ["Ga", 0.8332, 0.5006, 0.5537], ["Ga", 0.0001, 0.8331, 0.553], ["Ga", 0.0022, 0.337, 0.5546], ["N", 0.0, 0.5, 0.5405], ["N", 0.1667, 0.8333, 0.5405], ["N", 0.0, 0.0, 0.5405], ["N", 0.1667, 0.3333, 0.5405], ["N", 0.3333, 0.6667, 0.5405], ["N", 0.3333, 0.1667, 0.5405], ["N", 0.5, 0.5, 0.5405], ["N", 0.6667, 0.8333, 0.5405], ["N", 0.5, 0.0, 0.5405], ["N", 0.6667, 0.3333, 0.5405], ["N", 0.8333, 0.6667, 0.5405], ["N", 0.8333, 0.1667, 0.5405], ["Ga", 0.0, 0.5, 0.4978], ["Ga", 0.1667, 0.8333, 0.4978], ["Ga", 0.0, 0.0, 0.4978], ["Ga", 0.1667, 0.3333, 0.4978], ["Ga", 0.3333, 0.6667, 0.4978], ["Ga", 0.3333, 0.1667, 0.4978], ["Ga", 0.5, 0.5, 0.4978], ["Ga", 0.6667, 0.8333, 0.4978], ["Ga", 0.5, 0.0, 0.4978], ["Ga", 0.6667, 0.3333, 0.4978], ["Ga", 0.8333, 0.6667, 0.4978], ["Ga", 0.8333, 0.1667, 0.4978], ["N", 0.1667, 0.6667, 0.4839], ["N", 0.3333, 1.0, 0.4839], ["N", 0.1667, 0.1667, 0.4839], ["N", 0.3333, 0.5, 0.4839], ["N", 0.5, 0.8333, 0.4839], ["N", 0.5, 0.3333, 0.4839], ["N", 0.6667, 0.6667, 0.4839], ["N", 0.8333, 1.0, 0.4839], ["N", 0.6667, 0.1667, 0.4839], ["N", 0.8333, 0.5, 0.4839], ["N", 0.0, 0.8333, 0.4839], ["N", 1.0, 0.3333, 0.4839], ["Ga", 0.1667, 0.6667, 0.4413], ["Ga", 0.3333, 1.0, 0.4413], ["Ga", 0.1667, 0.1667, 0.4413], ["Ga", 0.3333, 0.5, 0.4413], ["Ga", 0.5, 0.8333, 0.4413], ["Ga", 0.5, 0.3333, 0.4413], ["Ga", 0.6667, 0.6667, 0.4413], ["Ga", 0.8333, 1.0, 0.4413], ["Ga", 0.6667, 0.1667, 0.4413], ["Ga", 0.8333, 0.5, 0.4413], ["Ga", 0.0, 0.8333, 0.4413], ["Ga", 1.0, 0.3333, 0.4413], ["N", 0.0, 0.5, 0.4273], ["N", 0.1667, 0.8333, 0.4273], ["N", 0.0, 0.0, 0.4273], ["N", 0.1667, 0.3333, 0.4273], ["N", 0.3333, 0.6667, 0.4273], ["N", 0.3333, 0.1667, 0.4273], ["N", 0.5, 0.5, 0.4273], ["N", 0.6667, 0.8333, 0.4273], ["N", 0.5, 0.0, 0.4273], ["N", 0.6667, 0.3333, 0.4273], ["N", 0.8333, 0.6667, 0.4273], ["N", 0.8333, 0.1667, 0.4273], ["Ga", 0.0, 0.5, 0.3847], ["Ga", 0.1667, 0.8333, 0.3847], ["Ga", 0.0, 0.0, 0.3847], ["Ga", 0.1667, 0.3333, 0.3847], ["Ga", 0.3333, 0.6667, 0.3847], ["Ga", 0.3333, 0.1667, 0.3847], ["Ga", 0.5, 0.5, 0.3847], ["Ga", 0.6667, 0.8333, 0.3847], ["Ga", 0.5, 0.0, 0.3847], ["Ga", 0.6667, 0.3333, 0.3847], ["Ga", 0.8333, 0.6667, 0.3847], ["Ga", 0.8333, 0.1667, 0.3847], ["N", 0.1667, 0.6667, 0.3708], ["N", 0.3333, 1.0, 0.3708], ["N", 0.1667, 0.1667, 0.3708], ["N", 0.3333, 0.5, 0.3708], ["N", 0.5, 0.8333, 0.3708], ["N", 0.5, 0.3333, 0.3708], ["N", 0.6667, 0.6667, 0.3708], ["N", 0.8333, 1.0, 0.3708], ["N", 0.6667, 0.1667, 0.3708], ["N", 0.8333, 0.5, 0.3708], ["N", 0.0, 0.8333, 0.3708], ["N", 1.0, 0.3333, 0.3708], ["H", 0.3333, 1.0, 0.3486], ["H", 0.1667, 0.1667, 0.3486], ["H", 0.3333, 0.5, 0.3486], ["H", 0.5, 0.8333, 0.3486], ["H", 0.6667, 0.6667, 0.3486], ["H", 0.6667, 0.1667, 0.3486], ["H", 0.8333, 0.5, 0.3486], ["H", 0.0, 0.8333, 0.3486], ["H", 1.0, 0.3333, 0.3486], ["Ga", 0.0009, 0.5023, 0.9995], ["Ga", 0.1645, 0.8315, 0.9998], ["Ga", 0.0003, 0.9977, 0.0], ["Ga", 0.1654, 0.3316, 0.0034], ["Ga", 0.3274, 0.6578, 0.9992], ["Ga", 0.332, 0.1629, 0.0018], ["Ga", 0.4975, 0.4956, 0.9998], ["Ga", 0.6663, 0.831, 0.001], ["Ga", 0.5009, 0.9983, 0.9987], ["Ga", 0.6655, 0.3284, 0.9984], ["Ga", 0.8333, 0.6667, 0.0016], ["Ga", 0.8341, 0.1609, 0.9986], ["N", 0.1659, 0.6669, 0.014], ["N", 0.335, 0.9945, 0.0142], ["N", 0.1663, 0.1652, 0.0156], ["N", 0.3339, 0.4967, 0.0149], ["N", 0.4959, 0.8285, 0.0123], ["N", 0.5011, 0.3309, 0.0135], ["N", 0.6647, 0.6638, 0.0143], ["N", 0.833, 0.9968, 0.0143], ["N", 0.6688, 0.1632, 0.013], ["N", 0.8306, 0.4967, 0.013], ["N", 0.999, 0.8319, 0.0149], ["N", 0.9947, 0.3324, 0.0139], ["Ga", 0.1667, 0.6671, 0.0563], ["Ga", 0.3337, 0.9986, 0.0564], ["Ga", 0.1666, 0.1661, 0.0572], ["Ga", 0.334, 0.5, 0.0569], ["Ga", 0.499, 0.8328, 0.0558], ["Ga", 0.5005, 0.3333, 0.0562], ["Ga", 0.6664, 0.6663, 0.0566], ["Ga", 0.8339, 0.0001, 0.0565], ["Ga", 0.6673, 0.1662, 0.0558], ["Ga", 0.8329, 0.499, 0.056], ["Ga", 0.0004, 0.8338, 0.0568], ["Ga", 0.9983, 0.3331, 0.0565], ["N", 0.0, 0.5, 0.0705], ["N", 0.1667, 0.8333, 0.0705], ["N", 0.0, 0.0, 0.0705], ["N", 0.1667, 0.3333, 0.0705], ["N", 0.3333, 0.6667, 0.0705], ["N", 0.3333, 0.1667, 0.0705], ["N", 0.5, 0.5, 0.0705], ["N", 0.6667, 0.8333, 0.0705], ["N", 0.5, 0.0, 0.0705], ["N", 0.6667, 0.3333, 0.0705], ["N", 0.8333, 0.6667, 0.0705], ["N", 0.8333, 0.1667, 0.0705], ["Ga", 0.0, 0.5, 0.1131], ["Ga", 0.1667, 0.8333, 0.1131], ["Ga", 0.0, 0.0, 0.1131], ["Ga", 0.1667, 0.3333, 0.1131], ["Ga", 0.3333, 0.6667, 0.1131], ["Ga", 0.3333, 0.1667, 0.1131], ["Ga", 0.5, 0.5, 0.1131], ["Ga", 0.6667, 0.8333, 0.1131], ["Ga", 0.5, 0.0, 0.1131], ["Ga", 0.6667, 0.3333, 0.1131], ["Ga", 0.8333, 0.6667, 0.1131], ["Ga", 0.8333, 0.1667, 0.1131], ["N", 0.1667, 0.6667, 0.127], ["N", 0.3333, 1.0, 0.127], ["N", 0.1667, 0.1667, 0.127], ["N", 0.3333, 0.5, 0.127], ["N", 0.5, 0.8333, 0.127], ["N", 0.5, 0.3333, 0.127], ["N", 0.6667, 0.6667, 0.127], ["N", 0.8333, 1.0, 0.127], ["N", 0.6667, 0.1667, 0.127], ["N", 0.8333, 0.5, 0.127], ["N", 0.0, 0.8333, 0.127], ["N", 1.0, 0.3333, 0.127], ["Ga", 0.1667, 0.6667, 0.1697], ["Ga", 0.3333, 1.0, 0.1697], ["Ga", 0.1667, 0.1667, 0.1697], ["Ga", 0.3333, 0.5, 0.1697], ["Ga", 0.5, 0.8333, 0.1697], ["Ga", 0.5, 0.3333, 0.1697], ["Ga", 0.6667, 0.6667, 0.1697], ["Ga", 0.8333, 1.0, 0.1697], ["Ga", 0.6667, 0.1667, 0.1697], ["Ga", 0.8333, 0.5, 0.1697], ["Ga", 0.0, 0.8333, 0.1697], ["Ga", 1.0, 0.3333, 0.1697], ["N", 0.0, 0.5, 0.1836], ["N", 0.1667, 0.8333, 0.1836], ["N", 0.0, 0.0, 0.1836], ["N", 0.1667, 0.3333, 0.1836], ["N", 0.3333, 0.6667, 0.1836], ["N", 0.3333, 0.1667, 0.1836], ["N", 0.5, 0.5, 0.1836], ["N", 0.6667, 0.8333, 0.1836], ["N", 0.5, 0.0, 0.1836], ["N", 0.6667, 0.3333, 0.1836], ["N", 0.8333, 0.6667, 0.1836], ["N", 0.8333, 0.1667, 0.1836], ["Ga", 0.0, 0.5, 0.2262], ["Ga", 0.1667, 0.8333, 0.2262], ["Ga", 0.0, 0.0, 0.2262], ["Ga", 0.1667, 0.3333, 0.2262], ["Ga", 0.3333, 0.6667, 0.2262], ["Ga", 0.3333, 0.1667, 0.2262], ["Ga", 0.5, 0.5, 0.2262], ["Ga", 0.6667, 0.8333, 0.2262], ["Ga", 0.5, 0.0, 0.2262], ["Ga", 0.6667, 0.3333, 0.2262], ["Ga", 0.8333, 0.6667, 0.2262], ["Ga", 0.8333, 0.1667, 0.2262], ["N", 0.1667, 0.6667, 0.2401], ["N", 0.3333, 1.0, 0.2401], ["N", 0.1667, 0.1667, 0.2401], ["N", 0.3333, 0.5, 0.2401], ["N", 0.5, 0.8333, 0.2401], ["N", 0.5, 0.3333, 0.2401], ["N", 0.6667, 0.6667, 0.2401], ["N", 0.8333, 1.0, 0.2401], ["N", 0.6667, 0.1667, 0.2401], ["N", 0.8333, 0.5, 0.2401], ["N", 0.0, 0.8333, 0.2401], ["N", 1.0, 0.3333, 0.2401], ["H", 0.3333, 1.0, 0.2624], ["H", 0.1667, 0.1667, 0.2624], ["H", 0.3333, 0.5, 0.2624], ["H", 0.5, 0.8333, 0.2624], ["H", 0.6667, 0.6667, 0.2624], ["H", 0.6667, 0.1667, 0.2624], ["H", 0.8333, 0.5, 0.2624], ["H", 0.0, 0.8333, 0.2624], ["H", 1.0, 0.3333, 0.2624], ["O", 0.4237, 0.8104, 0.69], ["Zr", 0.7399, 0.3705, 0.7244], ["O", 0.9269, 0.5461, 0.8586], ["O", 0.3779, 0.3847, 0.7464], ["O", 0.6622, 0.3055, 0.9584], ["O", 0.0253, 0.9748, 0.876], ["Si", 0.5892, 0.92, 0.673], ["O", 0.6699, 0.8285, 0.9603], ["O", 0.7485, 0.7151, 0.8527], ["N", 0.034, 0.0258, 0.9593], ["Si", 0.9997, 0.1121, 0.8854], ["Si", 0.5692, 0.9564, 0.8145], ["O", 0.2812, 0.6, 0.9618], ["O", 0.5857, 0.8217, 0.8029], ["O", 0.7664, 0.4814, 0.7689], ["Si", 0.439, 0.0872, 0.7492], ["Si", 0.7866, 0.8065, 0.6704], ["O", 0.1856, 0.3255, 0.6502], ["Si", 0.3637, 0.7228, 0.8832], ["O", 0.4634, 0.4217, 0.866], ["Zr", 0.947, 0.6316, 0.9305], ["N", 0.6507, 0.9603, 0.7084], ["O", 0.4762, 0.1662, 0.9141], ["O", 0.1557, 0.6362, 0.6974], ["O", 0.0506, 0.2029, 0.7938], ["O", 0.4639, 0.4426, 0.6559], ["O", 0.9005, 0.3538, 0.7536], ["O", 0.63, 0.6311, 0.7768], ["O", 0.1096, 0.3794, 0.7258], ["O", 0.302, 0.0044, 0.8681], ["Si", 0.082, 0.6738, 0.849], ["O", 0.0711, 0.7689, 0.9019], ["O", 0.5582, 0.0153, 0.6515], ["O", 0.3434, 0.5563, 0.6988], ["O", 0.2601, 0.2594, 0.6982], ["O", 0.8769, 0.3686, 0.8092], ["O", 0.511, 0.5116, 0.9599], ["Zr", 0.323, 0.0317, 0.8208], ["O", 0.956, 0.4625, 0.9084], ["Si", 0.61, 0.7653, 0.7708], ["Si", 0.1734, 0.005, 0.949], ["O", 0.4272, 0.9446, 0.738], ["N", 0.4757, 0.7284, 0.7476], ["O", 0.1958, 0.0216, 0.9148], ["Si", 0.143, 0.925, 0.8856], ["O", 0.8294, 0.2753, 0.7037], ["Zr", 0.9348, 0.8672, 0.8298], ["O", 0.0783, 0.8213, 0.85], ["O", 0.1002, 0.9893, 0.8035], ["O", 0.885, 0.2744, 0.865], ["Si", 0.0402, 0.7957, 0.6588], ["Si", 0.1526, 0.1413, 0.788], ["O", 0.5967, 0.3928, 0.7012], ["Si", 0.2903, 0.6458, 0.6817], ["Zr", 0.2969, 0.3694, 0.8391], ["Zr", 0.2988, 0.6438, 0.8192], ["O", 0.6806, 0.1407, 0.9135], ["O", 0.1238, 0.3137, 0.9638], ["Si", 0.6179, 0.4677, 0.6704], ["O", 0.3979, 0.8831, 0.8124], ["Si", 0.9439, 0.2809, 0.727], ["O", 0.609, 0.9876, 0.8492], ["N", 0.0628, 0.223, 0.9134], ["Si", 0.4932, 0.8561, 0.7251], ["Zr", 0.1473, 0.4735, 0.9339], ["O", 0.3811, 0.1483, 0.7248], ["Si", 0.016, 0.1612, 0.9471], ["Zr", 0.5248, 0.1035, 0.8772], ["Zr", 0.6713, 0.2779, 0.7997], ["Zr", 0.6606, 0.6537, 0.9379], ["Si", 0.7942, 0.9658, 0.7243], ["N", 0.9282, 0.8577, 0.6474], ["O", 0.1476, 0.4352, 0.833], ["O", 0.1352, 0.8446, 0.9598], ["O", 0.8853, 0.5471, 0.7092], ["O", 0.3177, 0.1245, 0.9634], ["O", 0.7135, 0.6366, 0.6725], ["O", 0.7005, 0.3438, 0.8763], ["O", 0.3549, 0.0571, 0.7787], ["O", 0.05, 0.7987, 0.6939], ["O", 0.6789, 0.4031, 0.6474], ["Si", 0.7301, 0.5782, 0.7907], ["O", 0.5985, 0.2149, 0.756], ["O", 0.0715, 0.6901, 0.7472], ["O", 0.8379, 0.8795, 0.7022], ["O", 0.8423, 0.9803, 0.8341], ["O", 0.3181, 0.1746, 0.6496], ["O", 0.1, 0.6539, 0.814], ["O", 0.293, 0.5885, 0.9047], ["O", 0.9158, 0.1227, 0.7302], ["O", 0.4619, 0.7048, 0.8579], ["O", 0.1743, 0.1379, 0.7533], ["O", 0.5428, 0.0234, 0.9577], ["Zr", 0.0105, 0.5401, 0.7772], ["O", 0.1939, 0.879, 0.6455], ["Si", 0.2993, 0.2332, 0.7305], ["O", 0.6342, 0.7712, 0.9062], ["Zr", 0.2998, 0.5093, 0.7413], ["N", 0.6686, 0.8456, 0.6548], ["O", 0.6788, 0.0952, 0.7975], ["O", 0.2915, 0.2253, 0.8103], ["O", 0.0135, 0.5307, 0.9591], ["O", 0.6633, 0.4662, 0.8181], ["Si", 0.87, 0.3989, 0.8782], ["Si", 0.3006, 0.2959, 0.6646], ["Si", 0.043, 0.6708, 0.7127], ["O", 0.824, 0.0126, 0.8923], ["O", 0.8538, 0.1251, 0.9577], ["O", 0.9645, 0.6384, 0.6418], ["O", 0.2005, 0.5543, 0.7762], ["O", 0.4707, 0.8806, 0.8983], ["N", 0.2349, 0.7009, 0.8603], ["N", 0.5182, 0.1697, 0.8326], ["Si", 0.5841, 0.1694, 0.9381], ["O", 0.7528, 0.8895, 0.7561], ["O", 0.8314, 0.6729, 0.9606], ["Zr", 0.6633, 0.5048, 0.8645], ["O", 0.0824, 0.2036, 0.8559], ["Zr", 0.6682, 0.9574, 0.9276], ["Zr", 0.6773, 0.8496, 0.8634], ["Zr", 0.9598, 0.2492, 0.8268], ["O", 0.389, 0.5261, 0.8129], ["O", 0.7543, 0.5831, 0.9073], ["O", 0.874, 0.7122, 0.8004], ["O", 0.2827, 0.6367, 0.6476]]}, "structure_after_r2scan": {"lattice_angstrom": [[9.567, 5.524, 0.0], [-9.567, 5.524, 0.0], [0.0, 0.0, 45.925]], "sites_fractional": [["Ga", 0.0002, 0.5253, 0.6115], ["Ga", 0.1769, 0.8432, 0.6069], ["Ga", 0.9924, 0.9843, 0.6127], ["Ga", 0.1665, 0.332, 0.6117], ["Ga", 0.33, 0.6653, 0.6106], ["Ga", 0.329, 0.1638, 0.611], ["Ga", 0.4971, 0.496, 0.612], ["Ga", 0.6634, 0.8352, 0.6141], ["Ga", 0.5048, 0.0039, 0.613], ["Ga", 0.666, 0.3455, 0.6102], ["Ga", 0.8465, 0.6714, 0.6128], ["Ga", 0.8356, 0.1727, 0.6056], ["N", 0.1703, 0.6716, 0.5955], ["N", 0.347, 0.0098, 0.596], ["N", 0.1565, 0.1589, 0.5976], ["N", 0.3344, 0.5001, 0.5974], ["N", 0.4994, 0.8341, 0.5981], ["N", 0.4948, 0.3331, 0.5963], ["N", 0.6689, 0.6674, 0.6006], ["N", 0.8322, 0.0019, 0.5982], ["N", 0.6686, 0.1749, 0.5982], ["N", 0.8323, 0.5021, 0.5948], ["N", 0.0043, 0.8338, 0.5939], ["N", 0.0026, 0.3461, 0.6001], ["Ga", 0.1669, 0.6671, 0.5537], ["Ga", 0.3359, 0.0022, 0.5541], ["Ga", 0.1647, 0.1643, 0.5552], ["Ga", 0.3344, 0.5003, 0.5548], ["Ga", 0.5, 0.8335, 0.5553], ["Ga", 0.4988, 0.3333, 0.5544], ["Ga", 0.6676, 0.6664, 0.5561], ["Ga", 0.8338, 0.9984, 0.5546], ["Ga", 0.6648, 0.1677, 0.5545], ["Ga", 0.8336, 0.5009, 0.5537], ["Ga", 0.9998, 0.8331, 0.5533], ["Ga", 0.0023, 0.3372, 0.5548], ["N", 0.0, 0.5, 0.5405], ["N", 0.1667, 0.8333, 0.5405], ["N", 0.0, 0.0, 0.5405], ["N", 0.1667, 0.3333, 0.5405], ["N", 0.3333, 0.6667, 0.5405], ["N", 0.3333, 0.1667, 0.5405], ["N", 0.5, 0.5, 0.5405], ["N", 0.6667, 0.8333, 0.5405], ["N", 0.5, 0.0, 0.5405], ["N", 0.6667, 0.3333, 0.5405], ["N", 0.8333, 0.6667, 0.5405], ["N", 0.8333, 0.1667, 0.5405], ["Ga", 0.0, 0.5, 0.4978], ["Ga", 0.1667, 0.8333, 0.4978], ["Ga", 0.0, 0.0, 0.4978], ["Ga", 0.1667, 0.3333, 0.4978], ["Ga", 0.3333, 0.6667, 0.4978], ["Ga", 0.3333, 0.1667, 0.4978], ["Ga", 0.5, 0.5, 0.4978], ["Ga", 0.6667, 0.8333, 0.4978], ["Ga", 0.5, 0.0, 0.4978], ["Ga", 0.6667, 0.3333, 0.4978], ["Ga", 0.8333, 0.6667, 0.4978], ["Ga", 0.8333, 0.1667, 0.4978], ["N", 0.1667, 0.6667, 0.4839], ["N", 0.3333, 1.0, 0.4839], ["N", 0.1667, 0.1667, 0.4839], ["N", 0.3333, 0.5, 0.4839], ["N", 0.5, 0.8333, 0.4839], ["N", 0.5, 0.3333, 0.4839], ["N", 0.6667, 0.6667, 0.4839], ["N", 0.8333, 1.0, 0.4839], ["N", 0.6667, 0.1667, 0.4839], ["N", 0.8333, 0.5, 0.4839], ["N", 0.0, 0.8333, 0.4839], ["N", 1.0, 0.3333, 0.4839], ["Ga", 0.1667, 0.6667, 0.4413], ["Ga", 0.3333, 1.0, 0.4413], ["Ga", 0.1667, 0.1667, 0.4413], ["Ga", 0.3333, 0.5, 0.4413], ["Ga", 0.5, 0.8333, 0.4413], ["Ga", 0.5, 0.3333, 0.4413], ["Ga", 0.6667, 0.6667, 0.4413], ["Ga", 0.8333, 1.0, 0.4413], ["Ga", 0.6667, 0.1667, 0.4413], ["Ga", 0.8333, 0.5, 0.4413], ["Ga", 0.0, 0.8333, 0.4413], ["Ga", 1.0, 0.3333, 0.4413], ["N", 0.0, 0.5, 0.4273], ["N", 0.1667, 0.8333, 0.4273], ["N", 0.0, 0.0, 0.4273], ["N", 0.1667, 0.3333, 0.4273], ["N", 0.3333, 0.6667, 0.4273], ["N", 0.3333, 0.1667, 0.4273], ["N", 0.5, 0.5, 0.4273], ["N", 0.6667, 0.8333, 0.4273], ["N", 0.5, 0.0, 0.4273], ["N", 0.6667, 0.3333, 0.4273], ["N", 0.8333, 0.6667, 0.4273], ["N", 0.8333, 0.1667, 0.4273], ["Ga", 0.0, 0.5, 0.3847], ["Ga", 0.1667, 0.8333, 0.3847], ["Ga", 0.0, 0.0, 0.3847], ["Ga", 0.1667, 0.3333, 0.3847], ["Ga", 0.3333, 0.6667, 0.3847], ["Ga", 0.3333, 0.1667, 0.3847], ["Ga", 0.5, 0.5, 0.3847], ["Ga", 0.6667, 0.8333, 0.3847], ["Ga", 0.5, 0.0, 0.3847], ["Ga", 0.6667, 0.3333, 0.3847], ["Ga", 0.8333, 0.6667, 0.3847], ["Ga", 0.8333, 0.1667, 0.3847], ["N", 0.1667, 0.6667, 0.3708], ["N", 0.3333, 1.0, 0.3708], ["N", 0.1667, 0.1667, 0.3708], ["N", 0.3333, 0.5, 0.3708], ["N", 0.5, 0.8333, 0.3708], ["N", 0.5, 0.3333, 0.3708], ["N", 0.6667, 0.6667, 0.3708], ["N", 0.8333, 1.0, 0.3708], ["N", 0.6667, 0.1667, 0.3708], ["N", 0.8333, 0.5, 0.3708], ["N", 0.0, 0.8333, 0.3708], ["N", 1.0, 0.3333, 0.3708], ["H", 0.3333, 1.0, 0.3486], ["H", 0.1667, 0.1667, 0.3486], ["H", 0.3333, 0.5, 0.3486], ["H", 0.5, 0.8333, 0.3486], ["H", 0.6667, 0.6667, 0.3486], ["H", 0.6667, 0.1667, 0.3486], ["H", 0.8333, 0.5, 0.3486], ["H", 0.0, 0.8333, 0.3486], ["H", 1.0, 0.3333, 0.3486], ["Ga", 0.0001, 0.5023, 0.9994], ["Ga", 0.1639, 0.8316, 0.9995], ["Ga", 0.9998, 0.998, 0.9998], ["Ga", 0.1648, 0.3313, 0.0029], ["Ga", 0.3264, 0.6577, 0.9989], ["Ga", 0.3312, 0.1625, 0.0016], ["Ga", 0.4972, 0.4955, 0.9996], ["Ga", 0.6658, 0.8309, 0.0005], ["Ga", 0.5007, 0.998, 0.9988], ["Ga", 0.6649, 0.3277, 0.9987], ["Ga", 0.8326, 0.6667, 0.0015], ["Ga", 0.8339, 0.1608, 0.9985], ["N", 0.1652, 0.6672, 0.0139], ["N", 0.3345, 0.9941, 0.0141], ["N", 0.1659, 0.1654, 0.0155], ["N", 0.3332, 0.4966, 0.0146], ["N", 0.4957, 0.8282, 0.0122], ["N", 0.5004, 0.3303, 0.0134], ["N", 0.6644, 0.664, 0.0142], ["N", 0.8326, 0.9966, 0.0142], ["N", 0.6687, 0.1628, 0.0132], ["N", 0.8302, 0.4968, 0.013], ["N", 0.9988, 0.8323, 0.0146], ["N", 0.9947, 0.3325, 0.0137], ["Ga", 0.1667, 0.6673, 0.0562], ["Ga", 0.3336, 0.9985, 0.0564], ["Ga", 0.1665, 0.1663, 0.0571], ["Ga", 0.3339, 0.5, 0.0567], ["Ga", 0.4989, 0.8327, 0.0556], ["Ga", 0.5004, 0.3333, 0.0561], ["Ga", 0.6663, 0.6664, 0.0565], ["Ga", 0.8337, 0.9999, 0.0564], ["Ga", 0.6673, 0.1661, 0.0559], ["Ga", 0.8328, 0.4991, 0.056], ["Ga", 0.0003, 0.8338, 0.0567], ["Ga", 0.9983, 0.3331, 0.0563], ["N", 0.0, 0.5, 0.0705], ["N", 0.1667, 0.8333, 0.0705], ["N", 0.0, 0.0, 0.0705], ["N", 0.1667, 0.3333, 0.0705], ["N", 0.3333, 0.6667, 0.0705], ["N", 0.3333, 0.1667, 0.0705], ["N", 0.5, 0.5, 0.0705], ["N", 0.6667, 0.8333, 0.0705], ["N", 0.5, 0.0, 0.0705], ["N", 0.6667, 0.3333, 0.0705], ["N", 0.8333, 0.6667, 0.0705], ["N", 0.8333, 0.1667, 0.0705], ["Ga", 0.0, 0.5, 0.1131], ["Ga", 0.1667, 0.8333, 0.1131], ["Ga", 0.0, 0.0, 0.1131], ["Ga", 0.1667, 0.3333, 0.1131], ["Ga", 0.3333, 0.6667, 0.1131], ["Ga", 0.3333, 0.1667, 0.1131], ["Ga", 0.5, 0.5, 0.1131], ["Ga", 0.6667, 0.8333, 0.1131], ["Ga", 0.5, 0.0, 0.1131], ["Ga", 0.6667, 0.3333, 0.1131], ["Ga", 0.8333, 0.6667, 0.1131], ["Ga", 0.8333, 0.1667, 0.1131], ["N", 0.1667, 0.6667, 0.127], ["N", 0.3333, 1.0, 0.127], ["N", 0.1667, 0.1667, 0.127], ["N", 0.3333, 0.5, 0.127], ["N", 0.5, 0.8333, 0.127], ["N", 0.5, 0.3333, 0.127], ["N", 0.6667, 0.6667, 0.127], ["N", 0.8333, 1.0, 0.127], ["N", 0.6667, 0.1667, 0.127], ["N", 0.8333, 0.5, 0.127], ["N", 0.0, 0.8333, 0.127], ["N", 1.0, 0.3333, 0.127], ["Ga", 0.1667, 0.6667, 0.1697], ["Ga", 0.3333, 1.0, 0.1697], ["Ga", 0.1667, 0.1667, 0.1697], ["Ga", 0.3333, 0.5, 0.1697], ["Ga", 0.5, 0.8333, 0.1697], ["Ga", 0.5, 0.3333, 0.1697], ["Ga", 0.6667, 0.6667, 0.1697], ["Ga", 0.8333, 1.0, 0.1697], ["Ga", 0.6667, 0.1667, 0.1697], ["Ga", 0.8333, 0.5, 0.1697], ["Ga", 0.0, 0.8333, 0.1697], ["Ga", 1.0, 0.3333, 0.1697], ["N", 0.0, 0.5, 0.1836], ["N", 0.1667, 0.8333, 0.1836], ["N", 0.0, 0.0, 0.1836], ["N", 0.1667, 0.3333, 0.1836], ["N", 0.3333, 0.6667, 0.1836], ["N", 0.3333, 0.1667, 0.1836], ["N", 0.5, 0.5, 0.1836], ["N", 0.6667, 0.8333, 0.1836], ["N", 0.5, 0.0, 0.1836], ["N", 0.6667, 0.3333, 0.1836], ["N", 0.8333, 0.6667, 0.1836], ["N", 0.8333, 0.1667, 0.1836], ["Ga", 0.0, 0.5, 0.2262], ["Ga", 0.1667, 0.8333, 0.2262], ["Ga", 0.0, 0.0, 0.2262], ["Ga", 0.1667, 0.3333, 0.2262], ["Ga", 0.3333, 0.6667, 0.2262], ["Ga", 0.3333, 0.1667, 0.2262], ["Ga", 0.5, 0.5, 0.2262], ["Ga", 0.6667, 0.8333, 0.2262], ["Ga", 0.5, 0.0, 0.2262], ["Ga", 0.6667, 0.3333, 0.2262], ["Ga", 0.8333, 0.6667, 0.2262], ["Ga", 0.8333, 0.1667, 0.2262], ["N", 0.1667, 0.6667, 0.2401], ["N", 0.3333, 1.0, 0.2401], ["N", 0.1667, 0.1667, 0.2401], ["N", 0.3333, 0.5, 0.2401], ["N", 0.5, 0.8333, 0.2401], ["N", 0.5, 0.3333, 0.2401], ["N", 0.6667, 0.6667, 0.2401], ["N", 0.8333, 1.0, 0.2401], ["N", 0.6667, 0.1667, 0.2401], ["N", 0.8333, 0.5, 0.2401], ["N", 0.0, 0.8333, 0.2401], ["N", 1.0, 0.3333, 0.2401], ["H", 0.3333, 1.0, 0.2624], ["H", 0.1667, 0.1667, 0.2624], ["H", 0.3333, 0.5, 0.2624], ["H", 0.5, 0.8333, 0.2624], ["H", 0.6667, 0.6667, 0.2624], ["H", 0.6667, 0.1667, 0.2624], ["H", 0.8333, 0.5, 0.2624], ["H", 0.0, 0.8333, 0.2624], ["H", 1.0, 0.3333, 0.2624], ["O", 0.4222, 0.8173, 0.6911], ["Zr", 0.7488, 0.379, 0.7215], ["O", 0.9255, 0.5471, 0.8585], ["O", 0.382, 0.3913, 0.7475], ["O", 0.6605, 0.3023, 0.9588], ["O", 0.0268, 0.9796, 0.8746], ["Si", 0.5862, 0.9279, 0.6739], ["O", 0.6672, 0.8258, 0.9598], ["O", 0.7497, 0.7122, 0.8519], ["N", 0.0321, 0.0257, 0.959], ["Si", 0.9976, 0.1147, 0.8842], ["Si", 0.5639, 0.9591, 0.8147], ["O", 0.2808, 0.6027, 0.9613], ["O", 0.5779, 0.8229, 0.8034], ["O", 0.752, 0.4771, 0.7669], ["Si", 0.4568, 0.1019, 0.7486], ["Si", 0.7868, 0.8186, 0.6714], ["O", 0.1846, 0.3258, 0.6507], ["Si", 0.3628, 0.7203, 0.8829], ["O", 0.4631, 0.4286, 0.8654], ["Zr", 0.9494, 0.6362, 0.9306], ["N", 0.6477, 0.9708, 0.7094], ["O", 0.4752, 0.1637, 0.9144], ["O", 0.1569, 0.644, 0.6993], ["O", 0.0494, 0.206, 0.794], ["O", 0.4627, 0.4524, 0.6563], ["O", 0.9142, 0.379, 0.7505], ["O", 0.6339, 0.6422, 0.7779], ["O", 0.1197, 0.3795, 0.7259], ["O", 0.3019, 0.0074, 0.8678], ["Si", 0.0819, 0.6764, 0.8497], ["O", 0.0711, 0.7706, 0.901], ["O", 0.5509, 0.0192, 0.6521], ["O", 0.3443, 0.5637, 0.7003], ["O", 0.2658, 0.2653, 0.6987], ["O", 0.8668, 0.3703, 0.8069], ["O", 0.5102, 0.5088, 0.9598], ["Zr", 0.3289, 0.0441, 0.8217], ["O", 0.9596, 0.4664, 0.9081], ["Si", 0.6096, 0.7728, 0.7713], ["Si", 0.171, 0.0046, 0.9486], ["O", 0.4187, 0.9452, 0.7402], ["N", 0.4762, 0.7353, 0.7481], ["O", 0.1927, 0.0221, 0.9143], ["Si", 0.1418, 0.9274, 0.8848], ["O", 0.8492, 0.2928, 0.7006], ["Zr", 0.9339, 0.8628, 0.8284], ["O", 0.0781, 0.8237, 0.8498], ["O", 0.1027, 0.9894, 0.8023], ["O", 0.8806, 0.2763, 0.8642], ["Si", 0.0404, 0.8044, 0.659], ["Si", 0.1508, 0.1441, 0.7886], ["O", 0.5976, 0.3954, 0.6997], ["Si", 0.2901, 0.6518, 0.6831], ["Zr", 0.2961, 0.3766, 0.8389], ["Zr", 0.2957, 0.6503, 0.8182], ["O", 0.6801, 0.1388, 0.9138], ["O", 0.1235, 0.3138, 0.9634], ["Si", 0.6183, 0.4819, 0.6706], ["O", 0.3931, 0.8912, 0.8119], ["Si", 0.9538, 0.2947, 0.7261], ["O", 0.6051, 0.9858, 0.8492], ["N", 0.0582, 0.2224, 0.9129], ["Si", 0.4909, 0.8635, 0.7263], ["Zr", 0.1465, 0.4733, 0.9337], ["O", 0.3849, 0.1552, 0.7258], ["Si", 0.0138, 0.1612, 0.9466], ["Zr", 0.528, 0.1059, 0.8776], ["Zr", 0.6552, 0.2725, 0.7975], ["Zr", 0.6582, 0.65, 0.9373], ["Si", 0.7925, 0.9778, 0.7253], ["N", 0.9262, 0.8641, 0.6481], ["O", 0.1454, 0.4431, 0.833], ["O", 0.132, 0.8432, 0.9593], ["O", 0.8875, 0.5628, 0.7078], ["O", 0.315, 0.1215, 0.9634], ["O", 0.7096, 0.6493, 0.6752], ["O", 0.7007, 0.3468, 0.8782], ["O", 0.4172, 0.1174, 0.7815], ["O", 0.0572, 0.8131, 0.694], ["O", 0.6841, 0.4331, 0.6452], ["Si", 0.7261, 0.5765, 0.7899], ["O", 0.6233, 0.2126, 0.75], ["O", 0.0671, 0.7052, 0.7477], ["O", 0.84, 0.8961, 0.7027], ["O", 0.8369, 0.9687, 0.8326], ["O", 0.3268, 0.1848, 0.6499], ["O", 0.1, 0.6565, 0.8148], ["O", 0.2922, 0.5841, 0.904], ["O", 0.9122, 0.1339, 0.7321], ["O", 0.4595, 0.7025, 0.8571], ["O", 0.1787, 0.1424, 0.7541], ["O", 0.5408, 0.0204, 0.9578], ["Zr", 0.0023, 0.554, 0.7776], ["O", 0.193, 0.8892, 0.6452], ["Si", 0.3034, 0.2408, 0.7313], ["O", 0.6378, 0.7714, 0.9055], ["Zr", 0.3016, 0.516, 0.7432], ["N", 0.6691, 0.8573, 0.6555], ["O", 0.6715, 0.0962, 0.7971], ["O", 0.2876, 0.227, 0.8114], ["O", 0.0113, 0.5309, 0.9591], ["O", 0.6568, 0.4647, 0.8171], ["Si", 0.8694, 0.4013, 0.8784], ["Si", 0.3034, 0.302, 0.6651], ["Si", 0.0448, 0.6842, 0.7131], ["O", 0.822, 0.0125, 0.8905], ["O", 0.8528, 0.1252, 0.9578], ["O", 0.9665, 0.6465, 0.6421], ["O", 0.1932, 0.5633, 0.7756], ["O", 0.4705, 0.876, 0.8988], ["N", 0.2358, 0.7038, 0.8603], ["N", 0.5214, 0.1773, 0.8348], ["Si", 0.5832, 0.1665, 0.9384], ["O", 0.7512, 0.899, 0.7569], ["O", 0.829, 0.6716, 0.9605], ["Zr", 0.6622, 0.5032, 0.8637], ["O", 0.0785, 0.2086, 0.8549], ["Zr", 0.6652, 0.9533, 0.927], ["Zr", 0.6766, 0.8473, 0.8623], ["Zr", 0.9619, 0.2658, 0.8256], ["O", 0.3789, 0.5249, 0.8105], ["O", 0.7566, 0.5851, 0.9072], ["O", 0.8791, 0.7008, 0.7993], ["O", 0.2823, 0.6429, 0.6488]]}, "definitions": "The barrier for holes is the channel's valence edge less the insulator's, and that for electrons is the insulator's conduction edge less the channel's. By our own rule, the glass's valence edge passes over one filled level for every 20 anions, which in oxides usually puts it 0.2 to 0.7 eV under the highest, and with nitrogen can put it further. Its conduction edge passes over up to as many empty levels that are spread over fewer than ten atoms.", "run_times": ["r²SCAN and HSE06 on the channel's crystal (4 atoms): 11 s on 16 vCPUs (Intel Xeon).", "melt, quench and vibrations of the glass with PET-MAD, 6 runs (110 atoms): 1,999 to 2,077 s each on 4 vCPUs (AMD EPYC).", "r²SCAN relaxation of the glass in the DFT code, 6 runs (110 atoms): 209 to 580 s each on 16 vCPUs (Intel Xeon).", "levels of the glass in the DFT code, once with HSE06 and twice with dielectric-dependent PBE0, 6 runs (110 atoms): 206 to 447 s each on 16 vCPUs (AMD EPYC, Intel Xeon).", "melt and quench of the insulator on the channel with PET-MAD, 10 runs (293 atoms): 727 to 2,037 s each on 16 vCPUs (AMD EPYC, Intel Xeon).", "r²SCAN relaxation of the stack in the DFT code, 10 runs (383 atoms): 413 to 1,326 s each on 16 vCPUs (AMD EPYC, Intel Xeon)."]}